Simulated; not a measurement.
{"formula": "CeNbO4", "space_group": "C2/c", "property": "surface energy and band edges", "of": {"face": "(0 1 0)", "termination": "2 O, with Ce at 0.87 Å beneath it as cut"}, "method": {"name": "r²SCAN+U (U = 1 eV on Ce) on a slab, with HSE06 for the band edges that are marked so", "program": "dft", "known_error": "Magnets with a gap are untested, and on ten faces of other crystals ionisation energies were on average 0.8 eV too low in r²SCAN and 0.4 eV off in HSE06, and up to 1.7 and 1.1 too low. No slab in those tests had a U."}, "notes": ["The slab was started in the crystal's magnetic order, and no other was tried at the face.", "The moments are sizes, for each element's outermost atoms, however deep those lie. Each is within a sphere whose radius is about 0.4 of its atom's shortest bond, so a change in that bond at the face changes the value by that alone.", "The cut breaks 14.0 Ce–O (2.51 Å) bonds per nm², for the two new faces together.", "The slab is bare and stoichiometric. A learned potential (PET-OMat) chose its cut and starting positions, from which r²SCAN+U relaxed it, with its middle held. A reconstruction may have been missed.", "The remaining notes are on the crystal's structure and ground state.", "In our tests on UO₂, CeO₂ and CeF₃, the gap in r²SCAN+U was about 1 to 3 eV too narrow (against the measured gaps in Chen and Kaltsoyannis, J. Phys. Chem. C 126, 11426, 2022; Lukens et al., Chemical Science, 2023; and Itoh et al., Journal of Luminescence, 2009).", "r²SCAN+U can choose the wrong magnetic order, or give one to a crystal that really has none."], "caution": "Some of these results are doubtful; see the notes after them.", "structure": {"cell": {"a": 7.322, "b": 11.452, "c": 5.206, "beta": 131.24}, "sites": [["Ce", "4e", 0, 0.1292, 0.25], ["Nb", "4e", 0, 0.6055, 0.25], ["O", "8f", 0.1519, 0.2946, 0.6617], ["O", "8f", 0.2388, 0.4666, 0.1856]], "relaxed_in": "r²SCAN+U (U = 1 eV on Ce)", "starting_structure": "a measured one from the Crystallography Open Database", "slab": {"atoms": 36, "thickness_A": 17.2, "surface_cell": {"a": 5.21, "b": 5.52, "gamma": 93.9}}}, "values": {"surface_energy_J_per_m2": 0.68, "ionisation_energy_eV": 4.47, "electron_affinity_eV": 3.17, "ionisation_energy_hse06_eV": 5.7, "electron_affinity_hse06_eV": 2.79, "gap_at_face_eV": 1.3, "tensile_surface_stress_averaged_over_directions_N_per_m": 1.2, "outer_atoms_move_out_from_slab_middle_A": {"O": -0.06}, "moment_within_spheres_of_topmost_atoms_μB": {"Ce": 0.94}, "their_moment_within_spheres_in_the_crystal_μB": {"Ce": 0.94}}, "ground_state": {"method": "r²SCAN+U", "program": "dft", "energy_above_hull_meV_per_atom": 0, "magnetic_order": "ferromagnetic", "kind_of_order_is_decided_in_this_method": false}, "notes_on_the_results": {"notes": ["In HSE06 the crystal and the slab may have their open shells in different states, so its band edges are less sure.", "In the slab's middle, the orbitals that have a U started from the crystal's own filling. Near its faces they went on from a thinner slab's, which had started from that too. The free atoms were slightly shaken. Some or all of the outer Ce ions ended in another filling than the crystal's. The outer ions' other fillings weren't searched, and one may lie lower.", "The remaining notes are on the crystal's structure and ground state.", "The magnetic order is undecided, since the lowest states are too close to rank with confidence.", "The gap depends on the order: in r²SCAN+U and on the same k-points, another state, with opposed spins and no net moment, has a gap that is 0.08 eV wider."]}, "run_times": {"this_property": ["The learned potential PET-OMat, first guess at the structure, which DFT may not use (12 atoms): 10 s on 4 vCPUs (AMD EPYC).", "The learned potential PET-OMat, screening and relaxations of candidate slabs, 3 runs (at most 96 atoms): from 74 s (1 face) to 8.0 min (14 faces) on 16 vCPUs (AMD EPYC), summing to 11 min.", "r²SCAN+U relaxation in a fixed cell, with its SCF unconverged, 2 runs (spin-polarised, cell with vacuum): 4.3 min (24 atoms, 12 k-points) and 5.2 min (36 atoms, 9 k-points) on 16 vCPUs (AMD EPYC).", "r²SCAN+U relaxation in a fixed cell, 12 runs (spin-polarised): from 99 s (12 atoms, 60 k-points, 6 steps) to 68 min (60 atoms, 16 k-points, cell with vacuum, 8 steps) on 16 vCPUs (AMD EPYC), summing to 5.1 h.", "r²SCAN+U single point, 3 runs (12 atoms, spin-polarised): from 58 s (60 k-points) to 69 s (72 k-points) on 4 vCPUs (AMD EPYC), summing to 3.2 min.", "r²SCAN+U single point, 13 runs (spin-polarised): from 44 s (24 atoms, 9 k-points, cell with vacuum) to 10 min (60 atoms, 30 k-points, cell with vacuum) on 16 vCPUs (AMD EPYC), summing to 40 min.", "r²SCAN+U single point with band energies, 4 runs (spin-polarised, cell with vacuum): from 4.8 min (36 atoms, 16 k-points, bands at 38 k-points) to 25 min (60 atoms, 30 k-points, bands at 29 k-points) on 16 vCPUs (AMD EPYC), summing to 66 min.", "r²SCAN+U single point with band energies (12 atoms, 45 k-points, bands at 1 k-point, spin-polarised): 32 s on 4 vCPUs (AMD EPYC).", "HSE06 single point with band energies (12 atoms, 45 k-points, bands at 3 k-points, spin-polarised): 2.7 min on 16 vCPUs (AMD EPYC).", "HSE06 single point, 4 runs (spin-polarised, cell with vacuum): from 35 min (24 atoms, 9 k-points) to 3.6 h (36 atoms, 9 k-points) on 16 vCPUs (AMD EPYC), summing to 7.0 h.", "HSE06 single point, with its SCF unconverged, 3 runs (36 atoms, spin-polarised, cell with vacuum): from 3.3 min (6 k-points) to 8.6 min (9 k-points) on 16 vCPUs, summing to 17 min.", "Together these used 233 vCPU-hours.", "These runs were for 4 cuts of its faces together."]}}